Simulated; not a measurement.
{"material": "amorphous La₀.₇Ti₀.₃O₁N₀.₄₃ on GaN", "family": "amorphous insulators on GaN and silicon carbide", "design": {"channel": "GaN", "host": "La", "guest": "Ti", "share": 0.3, "nitrogen": 0.3}, "what": "one periodic stack of amorphous La₀.₇Ti₀.₃O₁N₀.₄₃ and GaN(0001), with two interfaces", "formula": "Ga120La28Ti12H18N140O45", "method": "Quenched from the melt with the learned potential PET-MAD, and partly relaxed in r²SCAN with the channel's inner planes held. The barriers use this stack's line-up, HSE06 edges for the channel, and dielectric-dependent PBE0 edges for the vibrating glass. The channel is two mirrored halves, whose backs are capped with hydrogen and face each other across a gap.", "check_against_measurements": {"summary": "Barriers for holes were compared with 18 photoemission values from three groups, mostly of simple oxides on GaN. A change of insulator within one group's values was 0.63 eV off, against 1.03 eV for predicting no change, but among the metal oxides alone it was hardly better than predicting no change. Barriers for electrons failed the same check (1.6 eV off, no better than no change), and oxynitrides, the interface's own dipole and the other properties are unchecked.", "properties": {"barrier for holes": {"bar": "missed, with an error in a change of 0.63 eV, where 0.5 was allowed and predicting no change gives 1.03", "least_change_taken_as_resolved": "0.65 eV"}}, "failed": {"barrier for electrons": "an error in a change of 1.63 eV, against a bar of 0.50 and 1.60 for predicting no change"}}, "known_limit": "Against 12 measured cases on GaN and SiC, ten of this method's conduction edges were within about 0.8 eV, as often high as low. MgO's was about 3 eV too low, and that of an oxide of Al and Ti 1.5 eV too high. So a change in the barrier for electrons between insulators was no better than predicting none.", "caveats": ["By our own rule, a cell is partly crystallised if its cations' strongest Bragg peak is over half a perfect crystal's. Glassy ones have 0.15 to 0.4 of it, and some lie between.", "The hybrid's gaps of these glasses can miss those of real films by about 2 eV either way. Silica's is 9.9 eV against a measured 8.9 (Afanas'ev and Stesmans, 2000), and MgO's barriers on GaN are 2.3 eV for holes and 0.1 for electrons, against a measured 1.2 and 2.8 (Supardan and colleagues, 2019)."], "against_photoemission": "This very pair wasn't compared. In the check's La₂O₃ on GaN, the barrier for holes is 0.97 eV below one group's measured value. Nitrogen moves the valence edge, and this design may miss by another amount.", "quench_ps": 13.8, "partly_crystallised": false, "strongest_bragg_peak_of_the_cations": 0.263, "barriers_ev": {"electrons": 1.719, "holes": -1.271}, "r2scan_gap_at_one_k_point_ev": 1.061, "largest_force_left_ev_angstrom": 1.562, "structure_from_learned_potential": {"lattice_angstrom": [[9.567, 5.524, 0.0], [-9.567, 5.524, 0.0], [0.0, 0.0, 47.179]], "sites_fractional": [["Ga", 0.9957, 0.4931, 0.5879], ["Ga", 0.1736, 0.8306, 0.5979], ["Ga", 0.0028, 0.9957, 0.5941], ["Ga", 0.1642, 0.3241, 0.5977], ["Ga", 0.3345, 0.6637, 0.5967], ["Ga", 0.3376, 0.163, 0.5871], ["Ga", 0.4993, 0.4978, 0.5961], ["Ga", 0.6683, 0.8533, 0.5954], ["Ga", 0.5232, 0.0029, 0.5967], ["Ga", 0.6487, 0.3116, 0.5969], ["Ga", 0.8322, 0.6717, 0.5899], ["Ga", 0.8164, 0.1461, 0.5951], ["N", 0.165, 0.6615, 0.582], ["N", 0.3418, 0.9954, 0.5831], ["N", 0.1689, 0.1623, 0.5806], ["N", 0.3295, 0.4939, 0.5829], ["N", 0.492, 0.8252, 0.58], ["N", 0.4999, 0.3347, 0.5796], ["N", 0.6655, 0.6746, 0.5833], ["N", 0.8435, 0.9988, 0.5791], ["N", 0.6692, 0.169, 0.5782], ["N", 0.826, 0.4967, 0.5845], ["N", 0.0067, 0.8296, 0.5817], ["N", 0.9925, 0.3227, 0.5831], ["Ga", 0.1694, 0.6682, 0.5395], ["Ga", 0.3354, 0.9974, 0.5397], ["Ga", 0.1656, 0.1666, 0.5389], ["Ga", 0.3327, 0.4996, 0.5408], ["Ga", 0.4989, 0.8325, 0.5395], ["Ga", 0.5016, 0.3352, 0.5386], ["Ga", 0.6644, 0.6684, 0.5399], ["Ga", 0.834, 0.9997, 0.5388], ["Ga", 0.6666, 0.1665, 0.5386], ["Ga", 0.8304, 0.498, 0.5389], ["Ga", 0.0025, 0.8346, 0.5394], ["Ga", 0.9988, 0.3289, 0.5397], ["N", 0.0, 0.5, 0.5261], ["N", 0.1667, 0.8333, 0.5261], ["N", 0.0, 0.0, 0.5261], ["N", 0.1667, 0.3333, 0.5261], ["N", 0.3333, 0.6667, 0.5261], ["N", 0.3333, 0.1667, 0.5261], ["N", 0.5, 0.5, 0.5261], ["N", 0.6667, 0.8333, 0.5261], ["N", 0.5, 0.0, 0.5261], ["N", 0.6667, 0.3333, 0.5261], ["N", 0.8333, 0.6667, 0.5261], ["N", 0.8333, 0.1667, 0.5261], ["Ga", 0.0, 0.5, 0.4846], ["Ga", 0.1667, 0.8333, 0.4846], ["Ga", 0.0, 0.0, 0.4846], ["Ga", 0.1667, 0.3333, 0.4846], ["Ga", 0.3333, 0.6667, 0.4846], ["Ga", 0.3333, 0.1667, 0.4846], ["Ga", 0.5, 0.5, 0.4846], ["Ga", 0.6667, 0.8333, 0.4846], ["Ga", 0.5, 0.0, 0.4846], ["Ga", 0.6667, 0.3333, 0.4846], ["Ga", 0.8333, 0.6667, 0.4846], ["Ga", 0.8333, 0.1667, 0.4846], ["N", 0.1667, 0.6667, 0.471], ["N", 0.3333, 1.0, 0.471], ["N", 0.1667, 0.1667, 0.471], ["N", 0.3333, 0.5, 0.471], ["N", 0.5, 0.8333, 0.471], ["N", 0.5, 0.3333, 0.471], ["N", 0.6667, 0.6667, 0.471], ["N", 0.8333, 1.0, 0.471], ["N", 0.6667, 0.1667, 0.471], ["N", 0.8333, 0.5, 0.471], ["N", 0.0, 0.8333, 0.471], ["N", 1.0, 0.3333, 0.471], ["Ga", 0.1667, 0.6667, 0.4296], ["Ga", 0.3333, 1.0, 0.4296], ["Ga", 0.1667, 0.1667, 0.4296], ["Ga", 0.3333, 0.5, 0.4296], ["Ga", 0.5, 0.8333, 0.4296], ["Ga", 0.5, 0.3333, 0.4296], ["Ga", 0.6667, 0.6667, 0.4296], ["Ga", 0.8333, 1.0, 0.4296], ["Ga", 0.6667, 0.1667, 0.4296], ["Ga", 0.8333, 0.5, 0.4296], ["Ga", 0.0, 0.8333, 0.4296], ["Ga", 1.0, 0.3333, 0.4296], ["N", 0.0, 0.5, 0.416], ["N", 0.1667, 0.8333, 0.416], ["N", 0.0, 0.0, 0.416], ["N", 0.1667, 0.3333, 0.416], ["N", 0.3333, 0.6667, 0.416], ["N", 0.3333, 0.1667, 0.416], ["N", 0.5, 0.5, 0.416], ["N", 0.6667, 0.8333, 0.416], ["N", 0.5, 0.0, 0.416], ["N", 0.6667, 0.3333, 0.416], ["N", 0.8333, 0.6667, 0.416], ["N", 0.8333, 0.1667, 0.416], ["Ga", 0.0, 0.5, 0.3745], ["Ga", 0.1667, 0.8333, 0.3745], ["Ga", 0.0, 0.0, 0.3745], ["Ga", 0.1667, 0.3333, 0.3745], ["Ga", 0.3333, 0.6667, 0.3745], ["Ga", 0.3333, 0.1667, 0.3745], ["Ga", 0.5, 0.5, 0.3745], ["Ga", 0.6667, 0.8333, 0.3745], ["Ga", 0.5, 0.0, 0.3745], ["Ga", 0.6667, 0.3333, 0.3745], ["Ga", 0.8333, 0.6667, 0.3745], ["Ga", 0.8333, 0.1667, 0.3745], ["N", 0.1667, 0.6667, 0.3609], ["N", 0.3333, 1.0, 0.3609], ["N", 0.1667, 0.1667, 0.3609], ["N", 0.3333, 0.5, 0.3609], ["N", 0.5, 0.8333, 0.3609], ["N", 0.5, 0.3333, 0.3609], ["N", 0.6667, 0.6667, 0.3609], ["N", 0.8333, 1.0, 0.3609], ["N", 0.6667, 0.1667, 0.3609], ["N", 0.8333, 0.5, 0.3609], ["N", 0.0, 0.8333, 0.3609], ["N", 1.0, 0.3333, 0.3609], ["H", 0.3333, 1.0, 0.3393], ["H", 0.1667, 0.1667, 0.3393], ["H", 0.3333, 0.5, 0.3393], ["H", 0.5, 0.8333, 0.3393], ["H", 0.6667, 0.6667, 0.3393], ["H", 0.6667, 0.1667, 0.3393], ["H", 0.8333, 0.5, 0.3393], ["H", 0.0, 0.8333, 0.3393], ["H", 1.0, 0.3333, 0.3393], ["Ga", 0.0013, 0.5044, 0.0007], ["Ga", 0.1692, 0.8341, 0.999], ["Ga", 0.01, 0.0057, 0.0002], ["Ga", 0.1683, 0.3385, 0.0001], ["Ga", 0.3308, 0.666, 0.9985], ["Ga", 0.3373, 0.1687, 0.0074], ["Ga", 0.5038, 0.511, 0.9975], ["Ga", 0.6704, 0.837, 0.0085], ["Ga", 0.5088, 0.0013, 0.998], ["Ga", 0.6712, 0.3448, 0.999], ["Ga", 0.8399, 0.6729, 0.0034], ["Ga", 0.8392, 0.1756, 0.9998], ["N", 0.1703, 0.6713, 0.0138], ["N", 0.3397, 0.0018, 0.013], ["N", 0.1717, 0.1726, 0.0146], ["N", 0.3366, 0.5031, 0.013], ["N", 0.5003, 0.8326, 0.014], ["N", 0.5023, 0.341, 0.0126], ["N", 0.669, 0.6691, 0.0151], ["N", 0.8397, 0.0058, 0.0128], ["N", 0.67, 0.174, 0.012], ["N", 0.8344, 0.5037, 0.0149], ["N", 0.0079, 0.8406, 0.0142], ["N", 0.0032, 0.3373, 0.0144], ["Ga", 0.1671, 0.667, 0.055], ["Ga", 0.3338, 0.998, 0.0555], ["Ga", 0.1662, 0.168, 0.0562], ["Ga", 0.3339, 0.5006, 0.0545], ["Ga", 0.4973, 0.8325, 0.0559], ["Ga", 0.5024, 0.3364, 0.0555], ["Ga", 0.6663, 0.6648, 0.0565], ["Ga", 0.8362, 0.003, 0.0559], ["Ga", 0.667, 0.1678, 0.0543], ["Ga", 0.8338, 0.4996, 0.0557], ["Ga", 0.002, 0.8346, 0.0555], ["Ga", 0.0007, 0.3344, 0.0554], ["N", 0.0, 0.5, 0.0686], ["N", 0.1667, 0.8333, 0.0686], ["N", 0.0, 0.0, 0.0686], ["N", 0.1667, 0.3333, 0.0686], ["N", 0.3333, 0.6667, 0.0686], ["N", 0.3333, 0.1667, 0.0686], ["N", 0.5, 0.5, 0.0686], ["N", 0.6667, 0.8333, 0.0686], ["N", 0.5, 0.0, 0.0686], ["N", 0.6667, 0.3333, 0.0686], ["N", 0.8333, 0.6667, 0.0686], ["N", 0.8333, 0.1667, 0.0686], ["Ga", 0.0, 0.5, 0.1101], ["Ga", 0.1667, 0.8333, 0.1101], ["Ga", 0.0, 0.0, 0.1101], ["Ga", 0.1667, 0.3333, 0.1101], ["Ga", 0.3333, 0.6667, 0.1101], ["Ga", 0.3333, 0.1667, 0.1101], ["Ga", 0.5, 0.5, 0.1101], ["Ga", 0.6667, 0.8333, 0.1101], ["Ga", 0.5, 0.0, 0.1101], ["Ga", 0.6667, 0.3333, 0.1101], ["Ga", 0.8333, 0.6667, 0.1101], ["Ga", 0.8333, 0.1667, 0.1101], ["N", 0.1667, 0.6667, 0.1237], ["N", 0.3333, 1.0, 0.1237], ["N", 0.1667, 0.1667, 0.1237], ["N", 0.3333, 0.5, 0.1237], ["N", 0.5, 0.8333, 0.1237], ["N", 0.5, 0.3333, 0.1237], ["N", 0.6667, 0.6667, 0.1237], ["N", 0.8333, 1.0, 0.1237], ["N", 0.6667, 0.1667, 0.1237], ["N", 0.8333, 0.5, 0.1237], ["N", 0.0, 0.8333, 0.1237], ["N", 1.0, 0.3333, 0.1237], ["Ga", 0.1667, 0.6667, 0.1651], ["Ga", 0.3333, 1.0, 0.1651], ["Ga", 0.1667, 0.1667, 0.1651], ["Ga", 0.3333, 0.5, 0.1651], ["Ga", 0.5, 0.8333, 0.1651], ["Ga", 0.5, 0.3333, 0.1651], ["Ga", 0.6667, 0.6667, 0.1651], ["Ga", 0.8333, 1.0, 0.1651], ["Ga", 0.6667, 0.1667, 0.1651], ["Ga", 0.8333, 0.5, 0.1651], ["Ga", 0.0, 0.8333, 0.1651], ["Ga", 1.0, 0.3333, 0.1651], ["N", 0.0, 0.5, 0.1787], ["N", 0.1667, 0.8333, 0.1787], ["N", 0.0, 0.0, 0.1787], ["N", 0.1667, 0.3333, 0.1787], ["N", 0.3333, 0.6667, 0.1787], ["N", 0.3333, 0.1667, 0.1787], ["N", 0.5, 0.5, 0.1787], ["N", 0.6667, 0.8333, 0.1787], ["N", 0.5, 0.0, 0.1787], ["N", 0.6667, 0.3333, 0.1787], ["N", 0.8333, 0.6667, 0.1787], ["N", 0.8333, 0.1667, 0.1787], ["Ga", 0.0, 0.5, 0.2202], ["Ga", 0.1667, 0.8333, 0.2202], ["Ga", 0.0, 0.0, 0.2202], ["Ga", 0.1667, 0.3333, 0.2202], ["Ga", 0.3333, 0.6667, 0.2202], ["Ga", 0.3333, 0.1667, 0.2202], ["Ga", 0.5, 0.5, 0.2202], ["Ga", 0.6667, 0.8333, 0.2202], ["Ga", 0.5, 0.0, 0.2202], ["Ga", 0.6667, 0.3333, 0.2202], ["Ga", 0.8333, 0.6667, 0.2202], ["Ga", 0.8333, 0.1667, 0.2202], ["N", 0.1667, 0.6667, 0.2338], ["N", 0.3333, 1.0, 0.2338], ["N", 0.1667, 0.1667, 0.2338], ["N", 0.3333, 0.5, 0.2338], ["N", 0.5, 0.8333, 0.2338], ["N", 0.5, 0.3333, 0.2338], ["N", 0.6667, 0.6667, 0.2338], ["N", 0.8333, 1.0, 0.2338], ["N", 0.6667, 0.1667, 0.2338], ["N", 0.8333, 0.5, 0.2338], ["N", 0.0, 0.8333, 0.2338], ["N", 1.0, 0.3333, 0.2338], ["H", 0.3333, 1.0, 0.2554], ["H", 0.1667, 0.1667, 0.2554], ["H", 0.3333, 0.5, 0.2554], ["H", 0.5, 0.8333, 0.2554], ["H", 0.6667, 0.6667, 0.2554], ["H", 0.6667, 0.1667, 0.2554], ["H", 0.8333, 0.5, 0.2554], ["H", 0.0, 0.8333, 0.2554], ["H", 1.0, 0.3333, 0.2554], ["N", 0.1368, 0.2457, 0.7596], ["N", 0.0542, 0.2391, 0.9087], ["La", 0.0778, 0.3531, 0.797], ["La", 0.691, 0.5027, 0.7329], ["O", 0.1456, 0.9237, 0.7364], ["La", 0.5001, 0.4672, 0.8082], ["O", 0.8405, 0.6943, 0.9649], ["O", 0.5117, 0.8274, 0.6799], ["N", 0.3693, 0.0178, 0.8594], ["N", 0.4953, 0.805, 0.8578], ["O", 0.5958, 0.853, 0.7915], ["Ti", 0.3611, 0.8388, 0.6645], ["O", 0.8763, 0.39, 0.9062], ["N", 0.8797, 0.3462, 0.6728], ["La", 0.0492, 0.8415, 0.6717], ["O", 0.1556, 0.3247, 0.9611], ["O", 0.8175, 0.708, 0.657], ["N", 0.6034, 0.2569, 0.6346], ["O", 0.9978, 0.9761, 0.6328], ["N", 0.8385, 0.9102, 0.7501], ["Ti", 0.4808, 0.9448, 0.8761], ["La", 0.6838, 0.2045, 0.9321], ["O", 0.3667, 0.5473, 0.9028], ["La", 0.3548, 0.7352, 0.8051], ["La", 0.9898, 0.854, 0.9284], ["O", 0.0981, 0.4535, 0.7161], ["N", 0.0123, 0.8973, 0.7938], ["O", 0.5768, 0.6252, 0.7192], ["La", 0.1958, 0.2825, 0.8606], ["N", 0.4239, 0.022, 0.6768], ["La", 0.0976, 0.4853, 0.928], ["N", 0.1301, 0.003, 0.8899], ["O", 0.6502, 0.0487, 0.7246], ["O", 0.1786, 0.8467, 0.9598], ["O", 0.902, 0.0943, 0.6811], ["La", 0.4113, 0.2622, 0.6614], ["La", 0.0997, 0.898, 0.8431], ["O", 0.3395, 0.6767, 0.6358], ["O", 0.6877, 0.4651, 0.7833], ["Ti", 0.3212, 0.0965, 0.8919], ["La", 0.5135, 0.7466, 0.9325], ["O", 0.1681, 0.0979, 0.6784], ["La", 0.824, 0.9605, 0.8024], ["La", 0.9489, 0.6119, 0.8018], ["O", 0.3463, 0.4581, 0.6831], ["N", 0.748, 0.6417, 0.9091], ["La", 0.3266, 0.4261, 0.7327], ["Ti", 0.3555, 0.9363, 0.9414], ["La", 0.3419, 0.3464, 0.9319], ["Ti", 0.9812, 0.1434, 0.9415], ["Ti", 0.7544, 0.6685, 0.8682], ["Ti", 0.6988, 0.5547, 0.9442], ["La", 0.6979, 0.2512, 0.7838], ["La", 0.7937, 0.3642, 0.8617], ["La", 0.9165, 0.1369, 0.7322], ["O", 0.6021, 0.2973, 0.8319], ["La", 0.1723, 0.4836, 0.6648], ["N", 0.5319, 0.5448, 0.9575], ["La", 0.5796, 0.816, 0.7423], ["O", 0.3712, 0.833, 0.75], ["O", 0.7912, 0.3444, 0.7368], ["O", 0.4097, 0.5596, 0.7741], ["O", 0.5214, 0.4832, 0.6339], ["O", 0.8494, 0.8528, 0.8558], ["O", 0.1863, 0.8286, 0.6364], ["O", 0.3756, 0.8436, 0.9098], ["N", 0.3044, 0.207, 0.8222], ["O", 0.1246, 0.5728, 0.7798], ["O", 0.3723, 0.2821, 0.8878], ["La", 0.6844, 0.1015, 0.668], ["O", 0.9216, 0.6683, 0.7544], ["O", 0.9786, 0.1633, 0.8384], ["O", 0.2166, 0.7302, 0.6877], ["N", 0.3925, 0.112, 0.9296], ["O", 0.8444, 0.9674, 0.9252], ["O", 0.6691, 0.379, 0.9597], ["O", 0.9918, 0.5074, 0.963], ["O", 0.4487, 0.0843, 0.7927], ["O", 0.3257, 0.6541, 0.9597], ["Ti", 0.4329, 0.6141, 0.8637], ["O", 0.9211, 0.5883, 0.7], ["La", 0.4423, 0.0492, 0.7259], ["La", 0.2433, 0.1185, 0.7727], ["N", 0.6724, 0.9977, 0.6217], ["O", 0.0502, 0.0372, 0.9619], ["O", 0.8551, 0.1678, 0.7801], ["N", 0.5797, 0.5836, 0.8523], ["La", 0.1463, 0.6901, 0.7364], ["La", 0.8441, 0.0409, 0.8787], ["La", 0.5729, 0.6534, 0.6695], ["O", 0.8675, 0.6076, 0.8519], ["O", 0.1651, 0.7548, 0.8247], ["O", 0.6042, 0.4117, 0.6867], ["N", 0.1401, 0.2895, 0.6365], ["La", 0.7746, 0.4791, 0.6538], ["O", 0.4317, 0.2719, 0.7416], ["Ti", 0.9191, 0.4237, 0.7072], ["N", 0.5207, 0.9741, 0.9592], ["Ti", 0.4314, 0.146, 0.828], ["Ti", 0.9702, 0.8535, 0.7559], ["Ti", 0.0453, 0.124, 0.6571], ["N", 0.2983, 0.5068, 0.8366], ["N", 0.6579, 0.0949, 0.8855], ["O", 0.8879, 0.3848, 0.8167], ["O", 0.8568, 0.1865, 0.9605]]}, "structure_after_r2scan": {"lattice_angstrom": [[9.567, 5.524, 0.0], [-9.567, 5.524, 0.0], [0.0, 0.0, 47.179]], "sites_fractional": [["Ga", 0.9936, 0.4938, 0.5877], ["Ga", 0.172, 0.8316, 0.5963], ["Ga", 0.0019, 0.9953, 0.5938], ["Ga", 0.1622, 0.3224, 0.5978], ["Ga", 0.332, 0.6634, 0.5963], ["Ga", 0.3436, 0.1658, 0.5899], ["Ga", 0.4974, 0.4978, 0.5957], ["Ga", 0.6676, 0.8542, 0.5955], ["Ga", 0.5234, 0.0082, 0.5978], ["Ga", 0.6439, 0.3103, 0.5951], ["Ga", 0.832, 0.6757, 0.5966], ["Ga", 0.8165, 0.1462, 0.5952], ["N", 0.1631, 0.6612, 0.5812], ["N", 0.3417, 0.9965, 0.5824], ["N", 0.1715, 0.1617, 0.5813], ["N", 0.3268, 0.4932, 0.5825], ["N", 0.4908, 0.8272, 0.5804], ["N", 0.4986, 0.3373, 0.5784], ["N", 0.6658, 0.6751, 0.5837], ["N", 0.8431, 0.9995, 0.5788], ["N", 0.6702, 0.1691, 0.5778], ["N", 0.8239, 0.4979, 0.5851], ["N", 0.0034, 0.8279, 0.5816], ["N", 0.9922, 0.3239, 0.5827], ["Ga", 0.169, 0.6683, 0.5396], ["Ga", 0.3356, 0.9983, 0.5402], ["Ga", 0.1666, 0.1664, 0.5398], ["Ga", 0.3325, 0.4993, 0.541], ["Ga", 0.4989, 0.8329, 0.5401], ["Ga", 0.5004, 0.3349, 0.5384], ["Ga", 0.6658, 0.6689, 0.5411], ["Ga", 0.834, 0.9997, 0.5389], ["Ga", 0.6666, 0.1661, 0.5385], ["Ga", 0.8295, 0.4995, 0.5401], ["Ga", 0.0007, 0.8329, 0.5402], ["Ga", 0.9985, 0.329, 0.5401], ["N", 0.0, 0.5, 0.5261], ["N", 0.1667, 0.8333, 0.5261], ["N", 0.0, 0.0, 0.5261], ["N", 0.1667, 0.3333, 0.5261], ["N", 0.3333, 0.6667, 0.5261], ["N", 0.3333, 0.1667, 0.5261], ["N", 0.5, 0.5, 0.5261], ["N", 0.6667, 0.8333, 0.5261], ["N", 0.5, 0.0, 0.5261], ["N", 0.6667, 0.3333, 0.5261], ["N", 0.8333, 0.6667, 0.5261], ["N", 0.8333, 0.1667, 0.5261], ["Ga", 0.0, 0.5, 0.4846], ["Ga", 0.1667, 0.8333, 0.4846], ["Ga", 0.0, 0.0, 0.4846], ["Ga", 0.1667, 0.3333, 0.4846], ["Ga", 0.3333, 0.6667, 0.4846], ["Ga", 0.3333, 0.1667, 0.4846], ["Ga", 0.5, 0.5, 0.4846], ["Ga", 0.6667, 0.8333, 0.4846], ["Ga", 0.5, 0.0, 0.4846], ["Ga", 0.6667, 0.3333, 0.4846], ["Ga", 0.8333, 0.6667, 0.4846], ["Ga", 0.8333, 0.1667, 0.4846], ["N", 0.1667, 0.6667, 0.471], ["N", 0.3333, 1.0, 0.471], ["N", 0.1667, 0.1667, 0.471], ["N", 0.3333, 0.5, 0.471], ["N", 0.5, 0.8333, 0.471], ["N", 0.5, 0.3333, 0.471], ["N", 0.6667, 0.6667, 0.471], ["N", 0.8333, 1.0, 0.471], ["N", 0.6667, 0.1667, 0.471], ["N", 0.8333, 0.5, 0.471], ["N", 0.0, 0.8333, 0.471], ["N", 1.0, 0.3333, 0.471], ["Ga", 0.1667, 0.6667, 0.4296], ["Ga", 0.3333, 1.0, 0.4296], ["Ga", 0.1667, 0.1667, 0.4296], ["Ga", 0.3333, 0.5, 0.4296], ["Ga", 0.5, 0.8333, 0.4296], ["Ga", 0.5, 0.3333, 0.4296], ["Ga", 0.6667, 0.6667, 0.4296], ["Ga", 0.8333, 1.0, 0.4296], ["Ga", 0.6667, 0.1667, 0.4296], ["Ga", 0.8333, 0.5, 0.4296], ["Ga", 0.0, 0.8333, 0.4296], ["Ga", 1.0, 0.3333, 0.4296], ["N", 0.0, 0.5, 0.416], ["N", 0.1667, 0.8333, 0.416], ["N", 0.0, 0.0, 0.416], ["N", 0.1667, 0.3333, 0.416], ["N", 0.3333, 0.6667, 0.416], ["N", 0.3333, 0.1667, 0.416], ["N", 0.5, 0.5, 0.416], ["N", 0.6667, 0.8333, 0.416], ["N", 0.5, 0.0, 0.416], ["N", 0.6667, 0.3333, 0.416], ["N", 0.8333, 0.6667, 0.416], ["N", 0.8333, 0.1667, 0.416], ["Ga", 0.0, 0.5, 0.3745], ["Ga", 0.1667, 0.8333, 0.3745], ["Ga", 0.0, 0.0, 0.3745], ["Ga", 0.1667, 0.3333, 0.3745], ["Ga", 0.3333, 0.6667, 0.3745], ["Ga", 0.3333, 0.1667, 0.3745], ["Ga", 0.5, 0.5, 0.3745], ["Ga", 0.6667, 0.8333, 0.3745], ["Ga", 0.5, 0.0, 0.3745], ["Ga", 0.6667, 0.3333, 0.3745], ["Ga", 0.8333, 0.6667, 0.3745], ["Ga", 0.8333, 0.1667, 0.3745], ["N", 0.1667, 0.6667, 0.3609], ["N", 0.3333, 1.0, 0.3609], ["N", 0.1667, 0.1667, 0.3609], ["N", 0.3333, 0.5, 0.3609], ["N", 0.5, 0.8333, 0.3609], ["N", 0.5, 0.3333, 0.3609], ["N", 0.6667, 0.6667, 0.3609], ["N", 0.8333, 1.0, 0.3609], ["N", 0.6667, 0.1667, 0.3609], ["N", 0.8333, 0.5, 0.3609], ["N", 0.0, 0.8333, 0.3609], ["N", 1.0, 0.3333, 0.3609], ["H", 0.3333, 1.0, 0.3393], ["H", 0.1667, 0.1667, 0.3393], ["H", 0.3333, 0.5, 0.3393], ["H", 0.5, 0.8333, 0.3393], ["H", 0.6667, 0.6667, 0.3393], ["H", 0.6667, 0.1667, 0.3393], ["H", 0.8333, 0.5, 0.3393], ["H", 0.0, 0.8333, 0.3393], ["H", 1.0, 0.3333, 0.3393], ["Ga", 0.0007, 0.504, 0.9995], ["Ga", 0.1674, 0.833, 0.9987], ["Ga", 0.009, 0.0046, 0.9998], ["Ga", 0.167, 0.3381, 0.9995], ["Ga", 0.3292, 0.6652, 0.9978], ["Ga", 0.3359, 0.1676, 0.0065], ["Ga", 0.5019, 0.5105, 0.997], ["Ga", 0.6692, 0.8364, 0.0074], ["Ga", 0.5079, 0.0003, 0.9976], ["Ga", 0.6699, 0.3439, 0.9986], ["Ga", 0.8388, 0.6722, 0.0029], ["Ga", 0.838, 0.1757, 0.9993], ["N", 0.1688, 0.6705, 0.0137], ["N", 0.3384, 0.0009, 0.0131], ["N", 0.1707, 0.172, 0.0145], ["N", 0.335, 0.5027, 0.0131], ["N", 0.4994, 0.8316, 0.0141], ["N", 0.501, 0.34, 0.0127], ["N", 0.6686, 0.6691, 0.0149], ["N", 0.8388, 0.0056, 0.0128], ["N", 0.6692, 0.1738, 0.0122], ["N", 0.8337, 0.5033, 0.0146], ["N", 0.0064, 0.8396, 0.0142], ["N", 0.0024, 0.3373, 0.0142], ["Ga", 0.1669, 0.6668, 0.0545], ["Ga", 0.3337, 0.998, 0.055], ["Ga", 0.1663, 0.1682, 0.0557], ["Ga", 0.3337, 0.5007, 0.0541], ["Ga", 0.4973, 0.8323, 0.0554], ["Ga", 0.5021, 0.3362, 0.0549], ["Ga", 0.6663, 0.665, 0.056], ["Ga", 0.8359, 0.0028, 0.0553], ["Ga", 0.6669, 0.168, 0.0539], ["Ga", 0.8339, 0.4996, 0.0552], ["Ga", 0.0018, 0.8344, 0.0552], ["Ga", 0.0007, 0.3346, 0.0548], ["N", 0.0, 0.5, 0.0686], ["N", 0.1667, 0.8333, 0.0686], ["N", 0.0, 0.0, 0.0686], ["N", 0.1667, 0.3333, 0.0686], ["N", 0.3333, 0.6667, 0.0686], ["N", 0.3333, 0.1667, 0.0686], ["N", 0.5, 0.5, 0.0686], ["N", 0.6667, 0.8333, 0.0686], ["N", 0.5, 0.0, 0.0686], ["N", 0.6667, 0.3333, 0.0686], ["N", 0.8333, 0.6667, 0.0686], ["N", 0.8333, 0.1667, 0.0686], ["Ga", 0.0, 0.5, 0.1101], ["Ga", 0.1667, 0.8333, 0.1101], ["Ga", 0.0, 0.0, 0.1101], ["Ga", 0.1667, 0.3333, 0.1101], ["Ga", 0.3333, 0.6667, 0.1101], ["Ga", 0.3333, 0.1667, 0.1101], ["Ga", 0.5, 0.5, 0.1101], ["Ga", 0.6667, 0.8333, 0.1101], ["Ga", 0.5, 0.0, 0.1101], ["Ga", 0.6667, 0.3333, 0.1101], ["Ga", 0.8333, 0.6667, 0.1101], ["Ga", 0.8333, 0.1667, 0.1101], ["N", 0.1667, 0.6667, 0.1237], ["N", 0.3333, 1.0, 0.1237], ["N", 0.1667, 0.1667, 0.1237], ["N", 0.3333, 0.5, 0.1237], ["N", 0.5, 0.8333, 0.1237], ["N", 0.5, 0.3333, 0.1237], ["N", 0.6667, 0.6667, 0.1237], ["N", 0.8333, 1.0, 0.1237], ["N", 0.6667, 0.1667, 0.1237], ["N", 0.8333, 0.5, 0.1237], ["N", 0.0, 0.8333, 0.1237], ["N", 1.0, 0.3333, 0.1237], ["Ga", 0.1667, 0.6667, 0.1651], ["Ga", 0.3333, 1.0, 0.1651], ["Ga", 0.1667, 0.1667, 0.1651], ["Ga", 0.3333, 0.5, 0.1651], ["Ga", 0.5, 0.8333, 0.1651], ["Ga", 0.5, 0.3333, 0.1651], ["Ga", 0.6667, 0.6667, 0.1651], ["Ga", 0.8333, 1.0, 0.1651], ["Ga", 0.6667, 0.1667, 0.1651], ["Ga", 0.8333, 0.5, 0.1651], ["Ga", 0.0, 0.8333, 0.1651], ["Ga", 1.0, 0.3333, 0.1651], ["N", 0.0, 0.5, 0.1787], ["N", 0.1667, 0.8333, 0.1787], ["N", 0.0, 0.0, 0.1787], ["N", 0.1667, 0.3333, 0.1787], ["N", 0.3333, 0.6667, 0.1787], ["N", 0.3333, 0.1667, 0.1787], ["N", 0.5, 0.5, 0.1787], ["N", 0.6667, 0.8333, 0.1787], ["N", 0.5, 0.0, 0.1787], ["N", 0.6667, 0.3333, 0.1787], ["N", 0.8333, 0.6667, 0.1787], ["N", 0.8333, 0.1667, 0.1787], ["Ga", 0.0, 0.5, 0.2202], ["Ga", 0.1667, 0.8333, 0.2202], ["Ga", 0.0, 0.0, 0.2202], ["Ga", 0.1667, 0.3333, 0.2202], ["Ga", 0.3333, 0.6667, 0.2202], ["Ga", 0.3333, 0.1667, 0.2202], ["Ga", 0.5, 0.5, 0.2202], ["Ga", 0.6667, 0.8333, 0.2202], ["Ga", 0.5, 0.0, 0.2202], ["Ga", 0.6667, 0.3333, 0.2202], ["Ga", 0.8333, 0.6667, 0.2202], ["Ga", 0.8333, 0.1667, 0.2202], ["N", 0.1667, 0.6667, 0.2338], ["N", 0.3333, 1.0, 0.2338], ["N", 0.1667, 0.1667, 0.2338], ["N", 0.3333, 0.5, 0.2338], ["N", 0.5, 0.8333, 0.2338], ["N", 0.5, 0.3333, 0.2338], ["N", 0.6667, 0.6667, 0.2338], ["N", 0.8333, 1.0, 0.2338], ["N", 0.6667, 0.1667, 0.2338], ["N", 0.8333, 0.5, 0.2338], ["N", 0.0, 0.8333, 0.2338], ["N", 1.0, 0.3333, 0.2338], ["H", 0.3333, 1.0, 0.2554], ["H", 0.1667, 0.1667, 0.2554], ["H", 0.3333, 0.5, 0.2554], ["H", 0.5, 0.8333, 0.2554], ["H", 0.6667, 0.6667, 0.2554], ["H", 0.6667, 0.1667, 0.2554], ["H", 0.8333, 0.5, 0.2554], ["H", 0.0, 0.8333, 0.2554], ["H", 1.0, 0.3333, 0.2554], ["N", 0.1219, 0.2404, 0.7591], ["N", 0.0458, 0.2302, 0.9086], ["La", 0.0619, 0.3443, 0.7973], ["La", 0.6688, 0.4928, 0.7326], ["O", 0.1287, 0.9154, 0.7358], ["La", 0.4868, 0.4552, 0.8075], ["O", 0.8367, 0.692, 0.9646], ["O", 0.496, 0.8182, 0.6777], ["N", 0.3583, 0.0061, 0.859], ["N", 0.4914, 0.7973, 0.859], ["O", 0.5831, 0.8559, 0.7915], ["Ti", 0.3439, 0.8319, 0.6641], ["O", 0.871, 0.3855, 0.905], ["N", 0.8627, 0.3355, 0.671], ["La", 0.0423, 0.8296, 0.6687], ["O", 0.1526, 0.3204, 0.9609], ["O", 0.8354, 0.6871, 0.6398], ["N", 0.5619, 0.2295, 0.6301], ["O", 0.9797, 0.968, 0.6321], ["N", 0.8233, 0.9038, 0.7498], ["Ti", 0.4714, 0.9364, 0.876], ["La", 0.6793, 0.2006, 0.9313], ["O", 0.3529, 0.5358, 0.9026], ["La", 0.3417, 0.7274, 0.8039], ["La", 0.9844, 0.8509, 0.9281], ["O", 0.0772, 0.4499, 0.7139], ["N", 0.993, 0.882, 0.7934], ["O", 0.5603, 0.619, 0.717], ["La", 0.1834, 0.2715, 0.8602], ["N", 0.4057, 0.0121, 0.6772], ["La", 0.0898, 0.4737, 0.9264], ["N", 0.1243, 0.9922, 0.8903], ["O", 0.6332, 0.0362, 0.7234], ["O", 0.1753, 0.8479, 0.96], ["O", 0.8825, 0.0783, 0.6809], ["La", 0.3851, 0.248, 0.6625], ["La", 0.0866, 0.8865, 0.8422], ["O", 0.3239, 0.6669, 0.6351], ["O", 0.674, 0.4557, 0.7824], ["Ti", 0.3148, 0.0887, 0.8916], ["La", 0.5052, 0.7381, 0.931], ["O", 0.1471, 0.0814, 0.677], ["La", 0.8105, 0.9536, 0.8027], ["La", 0.9333, 0.601, 0.8005], ["O", 0.3225, 0.4457, 0.6825], ["N", 0.7367, 0.6335, 0.9092], ["La", 0.3062, 0.4236, 0.7333], ["Ti", 0.3522, 0.9342, 0.9415], ["La", 0.3367, 0.3381, 0.9315], ["Ti", 0.9748, 0.1373, 0.9415], ["Ti", 0.7437, 0.658, 0.8676], ["Ti", 0.6939, 0.5515, 0.9443], ["La", 0.6816, 0.2408, 0.783], ["La", 0.7773, 0.3497, 0.8605], ["La", 0.9012, 0.1324, 0.7325], ["O", 0.5841, 0.2844, 0.8307], ["La", 0.1497, 0.4741, 0.6638], ["N", 0.5268, 0.5438, 0.9574], ["La", 0.5676, 0.8064, 0.7428], ["O", 0.3553, 0.823, 0.7488], ["O", 0.7658, 0.3312, 0.7343], ["O", 0.4081, 0.5608, 0.7735], ["O", 0.502, 0.4708, 0.6333], ["O", 0.838, 0.8424, 0.8558], ["O", 0.1864, 0.8311, 0.6346], ["O", 0.3666, 0.842, 0.9097], ["N", 0.2849, 0.191, 0.8217], ["O", 0.1099, 0.5615, 0.7783], ["O", 0.3614, 0.2731, 0.8874], ["La", 0.6673, 0.0826, 0.6687], ["O", 0.9039, 0.6575, 0.753], ["O", 0.9611, 0.1552, 0.8393], ["O", 0.1932, 0.7208, 0.6857], ["N", 0.3912, 0.11, 0.9293], ["O", 0.8363, 0.962, 0.9261], ["O", 0.6636, 0.3745, 0.9598], ["O", 0.9901, 0.5058, 0.9622], ["O", 0.4314, 0.0756, 0.7911], ["O", 0.3196, 0.6535, 0.9595], ["Ti", 0.4225, 0.6033, 0.8636], ["O", 0.8936, 0.5787, 0.6964], ["La", 0.43, 0.041, 0.7267], ["La", 0.2267, 0.1115, 0.7716], ["N", 0.6733, 0.9983, 0.6215], ["O", 0.0489, 0.0342, 0.9619], ["O", 0.8404, 0.1605, 0.7795], ["N", 0.5692, 0.5719, 0.8516], ["La", 0.1297, 0.6838, 0.7357], ["La", 0.8291, 0.028, 0.879], ["La", 0.5398, 0.6348, 0.669], ["O", 0.8557, 0.5976, 0.8514], ["O", 0.1527, 0.7468, 0.823], ["O", 0.5833, 0.4009, 0.6856], ["N", 0.1215, 0.2783, 0.6359], ["La", 0.7452, 0.4521, 0.6521], ["O", 0.4147, 0.2756, 0.7414], ["Ti", 0.8964, 0.4164, 0.7054], ["N", 0.5189, 0.9723, 0.9591], ["Ti", 0.4138, 0.1322, 0.827], ["Ti", 0.9533, 0.8434, 0.7554], ["Ti", 0.025, 0.1122, 0.6566], ["N", 0.2898, 0.5006, 0.8363], ["N", 0.6482, 0.0889, 0.8854], ["O", 0.8706, 0.3737, 0.8161], ["O", 0.8521, 0.1846, 0.9605]]}, "definitions": "The barrier for holes is the channel's valence edge less the insulator's, and that for electrons is the insulator's conduction edge less the channel's. By our own rule, the glass's valence edge passes over one filled level for every 20 anions, which in oxides usually puts it 0.2 to 0.7 eV under the highest, and with nitrogen can put it further. Its conduction edge passes over up to as many empty levels that are spread over fewer than ten atoms.", "run_times": ["r²SCAN and HSE06 on the channel's crystal (4 atoms): 11 s on 16 vCPUs (Intel Xeon).", "melt, quench and vibrations of the glass with PET-MAD, 6 runs (97 atoms): 1,618 to 2,582 s each on 4 vCPUs (AMD EPYC).", "r²SCAN relaxation of the glass in the DFT code, 6 runs (97 atoms): 433 to 887 s each on 16 vCPUs (AMD EPYC, Intel Xeon).", "levels of the glass in the DFT code, once with HSE06 and twice with dielectric-dependent PBE0, 6 runs (97 atoms): 292 to 486 s each on 16 vCPUs (AMD EPYC, Intel Xeon).", "melt and quench of the insulator on the channel with PET-MAD, 10 runs (273 atoms): 710 to 1,673 s each on 16 vCPUs (AMD EPYC, Intel Xeon).", "r²SCAN relaxation of the stack in the DFT code, 10 runs (363 atoms): 516 to 1,423 s each on 16 vCPUs (AMD EPYC, Intel Xeon)."]}